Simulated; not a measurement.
{"formula": "VSbTe4", "space_group": "C2/m", "property": "one free layer's structure and bands, and the energy to peel it off the crystal", "method": {"name": "r²SCAN+rVV10", "program": "dft", "known_error": "Layers with moments or a Hubbard U are all but untested against measurement, and in our tests of r²SCAN+rVV10 on others its exfoliation energies lay within the wide scatter of measurements for three crystals and 35% under the one measurement for a fourth, and of gapless layers only graphene has been compared, whose work function it put 0.3 eV too low."}, "notes": ["The layer's values leave out spin–orbit coupling.", "The free layer keeps the order of spins that it has within the crystal, and no other was tried.", "r²SCAN can give a metal moments that the real one lacks, so the layer's may be false, and so may the bands that it has with them.", "The shortest contact between the crystal's layers is Te–Te.", "The layer was relaxed with about 14 Å of vacuum between its images, keeping its symmetry, and wasn't tested for distortions or unstable vibrations. Its cell is converged to about 0.3% by its stress, with any steps made between relaxations in fixed cells.", "The space group and the ground state are the bulk crystal's, as are the sizes of the errors in the later notes, though their warnings about the method hold for the layer too.", "The remaining notes are on the crystal's structure and ground state.", "r²SCAN+rVV10 can give a metal moments that are too large, or that the real one lacks, and can choose the wrong order."], "caution": "Some of these results are doubtful; see the notes after them.", "values": {"exfoliation_energy_meV_per_Å2": 19.8, "exfoliation_energy_meV_per_atom": 91, "exfoliation_energy_from_a_better_stacking_meV_per_Å2": 21.2, "layer_band_gap_eV": 0.0, "layer_states_at_fermi_level_per_eV_per_atom": 0.3, "layer_work_function_eV": 5.29, "layer_magnetic_order": "ferromagnetic", "layer_net_moment_μB_per_formula_unit": 1.51, "layer_thickness_between_outermost_nuclei_Å": 3.45, "layer_strain_when_freed_percent": -0.9, "layer_spacing_in_the_crystal_Å": 6.55, "shortest_contact_between_layers_Å": 3.82}, "structure": {"free_layer": {"layer_group_in_its_standard_setting": "p2/m11", "cell": {"a": 3.748, "b": 7.196, "gamma": 90.0}, "columns": ["element", "x", "y", "height_Å", "moment_within_its_sphere_μB"], "atoms": [["V", 0.0, 0.0, 0.0, 1.77], ["Sb", 0.5, 0.5, 0.0, 0.04], ["Te", 0.0, 0.2964, -1.724, -0.03], ["Te", 0.5, 0.8396, -1.643, -0.14], ["Te", 0.5, 0.1604, 1.643, -0.14], ["Te", 0.0, 0.7036, 1.724, -0.03]], "relaxed_in": "r²SCAN+rVV10"}, "bulk_crystal": {"cell": {"a": 13.264, "b": 3.783, "c": 7.26, "beta": 99.1}, "sites": [["V", "2a", 0, 0, 0], ["Sb", "2d", 0, 0.5, 0.5], ["Te", "4i", 0.1304, 0, 0.3342], ["Te", "4i", 0.3765, 0, 0.1233]], "relaxed_in": "r²SCAN+rVV10", "starting_structure": "a calculated one from the Alexandria database"}}, "ground_state": {"method": "r²SCAN+rVV10", "program": "dft", "energy_above_hull_meV_per_atom": 88, "magnetic_order": "ferromagnetic", "kind_of_order_is_decided_in_this_method": false}, "notes_on_the_results": {"notes": ["By an estimate from runs of rigid layers, the crystal would gain 1.4 meV/Å² by sliding its layers to another stacking.", "The remaining notes are on the crystal's structure and ground state.", "The magnetic order is undecided, since the lowest states are too close to rank with confidence."]}, "run_times": {"this_property": ["r²SCAN+rVV10 single point, 12 runs (6 atoms, spin-polarised): from 14 s (120 k-points, cell with vacuum) to 68 s (1,200 k-points) on 16 vCPUs (AMD EPYC), summing to 10 min.", "r²SCAN+rVV10 relaxation in a fixed cell, 4 runs (6 atoms, 120 k-points, spin-polarised, cell with vacuum): from 16 s (5 steps) to 25 s (4 steps) on 16 vCPUs (AMD EPYC), summing to 83 s.", "r²SCAN+rVV10 single point with band energies (6 atoms, 120 k-points, bands at 148 k-points, spin-polarised, cell with vacuum): 24 s on 16 vCPUs (AMD EPYC).", "Together these used 3.2 vCPU-hours."]}}